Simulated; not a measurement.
{"material": "amorphous Ca₀.₈La₀.₂O₁.₁ on Si", "family": "amorphous insulators on silicon, germanium and other cubic channels", "design": {"channel": "Si", "host": "Ca", "guest": "La", "share": 0.2, "nitrogen": 0}, "what": "one periodic stack of amorphous Ca₀.₈La₀.₂O₁.₁ and Si(001), with two interfaces", "formula": "Ca48La12O82Si88", "method": "A stack is periodic, with two abrupt interfaces on Si(001), and has no native oxide, interlayer, hydrogen or fixed charge. The insulator has just enough extra anions to take the electrons of the faces' cut bonds. The insulator was melted and quenched between the faces by the learned potential PET-MAD, with every mass set to 25 u, under restraints that keep the channel whole, its back bonds free of anions, the anions apart and the film unpolarised. Then r²SCAN relaxed it for up to about eight steps at one k-point, with the channel's inner planes held, and lined up the two sides by the potentials at their atoms. The insulator's edges are medians over 6 cells of the glass alone, which PET-MAD quenched and r²SCAN relaxed. They are from PBE0 with 1/ε∞ of exact exchange, in one snapshot of PET-MAD's zero-point and 300 K vibrations. The channel's edges are HSE06's at r²SCAN's lattice, with the valence edge raised as spin–orbit coupling raises r²SCAN's. The code is our DFT code, but for the channel's lattice and spin–orbit shift and the glass's ε∞, which are VASP's.", "check_against_measurements": {"summary": "This method failed its check, against internal photoemission from one group on 12 channels and photoemission from seven groups on silicon. Between channels, a change in the insulator's conduction edge over the channel's valence edge was 0.68 eV off (root mean square), where 0.5 was allowed and predicting no change gives 0.70. A change of insulator was 0.69 eV off for electrons, against 0.64, and 0.87 for holes, against 0.92. Without silica, both were about twice as far off as predicting no change. Against internal photoemission, the conduction edges of insulators other than silica lay 0.5 eV too low on silicon, on average, and 0.5 eV too high on germanium. Barriers for holes were 0.7 eV too high on average, and Al₂O₃'s and HfO₂'s on silicon 0.9 to 2.3 eV too high. Nine of the alloy channels weren't compared, SiGe among them. The channel's gap, which the barrier for electrons subtracts, is unchecked, as are the density, the permittivity and the bonds.", "properties": {}}, "caveats": ["The potential feels no long-range field, and it sets where the ions near the interface end up, and so the interface's dipole. Melting eight pairs again in r²SCAN moved their mean barriers by up to 0.7 eV, and the standard errors leave that out.", "A stack has a gap if r²SCAN gives it over 0.3 eV at its one k-point. The others are averaged in, and the mean is unsound if they are the majority.", "By our own rule, a cell is partly crystallised if its cations' strongest Bragg peak is over half a perfect crystal's. Glassy ones have 0.15 to 0.4 of it, and some lie between.", "The hybrid's gaps of these glasses can miss those of real films by about 2 eV either way. Silica's is 9.9 eV against a measured 8.9 (Afanas'ev and Stesmans, 2000)."], "this_stack": {"electron_barrier_ev": 1.099, "hole_barrier_ev": 2.46, "r2scan_gap_at_one_k_point_ev": 1.129}, "mean_of_all_stacks": {"electron_barrier_ev": 1.241, "hole_barrier_ev": 2.318, "percent_with_a_gap": 90.0}, "partly_crystallised": false, "strongest_bragg_peak_of_the_cations": 0.225, "mean_atom_of_the_channel_faces": {"bonds_to_insulator_anions": 2.0, "bonds_to_insulator_cations": 0.0, "bonds_along_the_face": 0.0, "share_with_under_four_bonds": 0.0}, "largest_force_left_ev_angstrom": 0.079, "quench_ps": 13.8, "structure_from_learned_potential": {"lattice_angstrom": [[10.88, 0.0, 0.0], [0.0, 10.88, 0.0], [0.0, 0.0, 37.264]], "sites_fractional": [["Si", 0.9745, 0.9821, 0.3726], ["Si", 0.2806, 0.2406, 0.3579], ["Si", 0.9993, 0.4761, 0.3655], ["Si", 0.2672, 0.7776, 0.3681], ["Si", 0.4883, 0.9812, 0.368], ["Si", 0.7647, 0.2881, 0.3701], ["Si", 0.4632, 0.4812, 0.3622], ["Si", 0.7867, 0.753, 0.3707], ["Si", 0.1265, 0.3589, 0.3281], ["Si", 0.3947, 0.1105, 0.3236], ["Si", 0.121, 0.8827, 0.3321], ["Si", 0.3642, 0.6317, 0.329], ["Si", 0.6274, 0.3859, 0.3296], ["Si", 0.8661, 0.1264, 0.335], ["Si", 0.6325, 0.8627, 0.3346], ["Si", 0.8901, 0.6238, 0.3298], ["Si", 0.9925, 0.2412, 0.2933], ["Si", 0.2477, 0.9977, 0.2919], ["Si", 0.0061, 0.7538, 0.2928], ["Si", 0.2453, 0.4984, 0.2925], ["Si", 0.5089, 0.2547, 0.2913], ["Si", 0.7465, 0.9987, 0.2955], ["Si", 0.5025, 0.7499, 0.2938], ["Si", 0.7547, 0.5064, 0.2927], ["Si", 0.125, 0.125, 0.2555], ["Si", 0.375, 0.375, 0.2555], ["Si", 0.125, 0.625, 0.2555], ["Si", 0.375, 0.875, 0.2555], ["Si", 0.625, 0.125, 0.2555], ["Si", 0.875, 0.375, 0.2555], ["Si", 0.625, 0.625, 0.2555], ["Si", 0.875, 0.875, 0.2555], ["Si", 0.0, 0.0, 0.219], ["Si", 0.25, 0.25, 0.219], ["Si", 0.0, 0.5, 0.219], ["Si", 0.25, 0.75, 0.219], ["Si", 0.5, 0.0, 0.219], ["Si", 0.75, 0.25, 0.219], ["Si", 0.5, 0.5, 0.219], ["Si", 0.75, 0.75, 0.219], ["Si", 0.125, 0.375, 0.1825], ["Si", 0.375, 0.125, 0.1825], ["Si", 0.125, 0.875, 0.1825], ["Si", 0.375, 0.625, 0.1825], ["Si", 0.625, 0.375, 0.1825], ["Si", 0.875, 0.125, 0.1825], ["Si", 0.625, 0.875, 0.1825], ["Si", 0.875, 0.625, 0.1825], ["Si", 0.0, 0.25, 0.146], ["Si", 0.25, 0.0, 0.146], ["Si", 0.0, 0.75, 0.146], ["Si", 0.25, 0.5, 0.146], ["Si", 0.5, 0.25, 0.146], ["Si", 0.75, 0.0, 0.146], ["Si", 0.5, 0.75, 0.146], ["Si", 0.75, 0.5, 0.146], ["Si", 0.125, 0.125, 0.1095], ["Si", 0.375, 0.375, 0.1095], ["Si", 0.125, 0.625, 0.1095], ["Si", 0.375, 0.875, 0.1095], ["Si", 0.625, 0.125, 0.1095], ["Si", 0.875, 0.375, 0.1095], ["Si", 0.625, 0.625, 0.1095], ["Si", 0.875, 0.875, 0.1095], ["Si", 0.9978, 0.0017, 0.0725], ["Si", 0.256, 0.2468, 0.072], ["Si", 0.9987, 0.5003, 0.072], ["Si", 0.249, 0.7551, 0.0721], ["Si", 0.4982, 1.0, 0.0725], ["Si", 0.7458, 0.2585, 0.0721], ["Si", 0.4987, 0.499, 0.0712], ["Si", 0.7583, 0.7463, 0.0735], ["Si", 0.1352, 0.3804, 0.0372], ["Si", 0.3781, 0.1215, 0.0325], ["Si", 0.1208, 0.8783, 0.0344], ["Si", 0.3825, 0.6381, 0.0356], ["Si", 0.6188, 0.3739, 0.0316], ["Si", 0.8832, 0.1422, 0.0374], ["Si", 0.6414, 0.883, 0.0401], ["Si", 0.8751, 0.6234, 0.0332], ["Si", 0.0269, 0.2459, 0.9995], ["Si", 0.2284, 0.0174, 0.9965], ["Si", 0.0195, 0.7322, 0.9962], ["Si", 0.2397, 0.5266, 0.0013], ["Si", 0.5197, 0.2218, 0.9928], ["Si", 0.744, 0.0301, 0.0041], ["Si", 0.5417, 0.7454, 0.0031], ["Si", 0.7274, 0.5194, 0.996], ["O", 0.2972, 0.4433, 0.7487], ["O", 0.5018, 0.2427, 0.4726], ["La", 0.8984, 0.2467, 0.7817], ["O", 0.5213, 0.7231, 0.5558], ["O", 0.4351, 0.1088, 0.6219], ["O", 0.3696, 0.8889, 0.3765], ["Ca", 0.4849, 0.2511, 0.4141], ["Ca", 0.7445, 0.2181, 0.6968], ["Ca", 0.4379, 0.9177, 0.5824], ["O", 0.6277, 0.6321, 0.9868], ["O", 0.3155, 0.9508, 0.8257], ["O", 0.6739, 0.6804, 0.7015], ["O", 0.1536, 0.1232, 0.4734], ["Ca", 0.374, 0.7738, 0.5117], ["La", 0.8615, 0.0277, 0.8553], ["O", 0.6482, 0.4043, 0.8845], ["La", 0.1029, 0.2795, 0.43], ["Ca", 0.19, 0.2343, 0.7425], ["O", 0.6306, 0.1166, 0.9869], ["Ca", 0.242, 0.5439, 0.8647], ["O", 0.3861, 0.1391, 0.754], ["O", 0.6012, 0.9991, 0.6988], ["Ca", 0.1902, 0.7754, 0.8257], ["O", 0.2576, 0.8946, 0.5509], ["O", 0.2422, 0.9598, 0.9565], ["Ca", 0.6359, 0.0248, 0.7609], ["O", 0.1697, 0.7495, 0.7694], ["O", 0.8913, 0.2824, 0.8501], ["Ca", 0.0029, 0.9873, 0.9496], ["O", 0.3393, 0.7915, 0.7164], ["Ca", 0.3257, 0.166, 0.8153], ["O", 0.4497, 0.8905, 0.8961], ["O", 0.0702, 0.5937, 0.8344], ["La", 0.5179, 0.7914, 0.8395], ["La", 0.4988, 0.7801, 0.6804], ["O", 0.7979, 0.3883, 0.6637], ["Ca", 0.7054, 0.6788, 0.766], ["O", 0.2353, 0.2483, 0.6769], ["Ca", 0.7478, 0.0449, 0.5426], ["O", 0.1266, 0.1335, 0.9866], ["La", 0.6298, 0.9585, 0.9264], ["O", 0.4741, 0.3047, 0.8244], ["Ca", 0.2776, 0.5628, 0.4361], ["O", 0.8327, 0.0362, 0.7935], ["Ca", 0.0502, 0.1115, 0.6824], ["O", 0.5636, 0.8372, 0.7804], ["Ca", 0.8923, 0.0838, 0.6091], ["O", 0.1243, 0.6216, 0.9891], ["O", 0.9709, 0.0983, 0.5372], ["Ca", 0.7575, 0.3826, 0.6055], ["Ca", 0.8751, 0.506, 0.8346], ["O", 0.7097, 0.5044, 0.4738], ["O", 0.5212, 0.035, 0.5385], ["O", 0.3726, 0.3588, 0.3671], ["O", 0.6696, 0.5598, 0.6106], ["O", 0.9737, 0.271, 0.7219], ["Ca", 0.5498, 0.0366, 0.4727], ["O", 0.4267, 0.5787, 0.6567], ["La", 0.5109, 0.3369, 0.7585], ["Ca", 0.4208, 0.1515, 0.6876], ["Ca", 0.6162, 0.4996, 0.672], ["O", 0.3056, 0.1802, 0.8817], ["Ca", 0.1123, 0.5466, 0.7745], ["O", 0.5036, 0.8214, 0.9676], ["O", 0.545, 0.3132, 0.6942], ["O", 0.4726, 0.6198, 0.8924], ["Ca", 0.5431, 0.4993, 0.8348], ["O", 0.3693, 0.6489, 0.8231], ["La", 0.3597, 0.7139, 0.9319], ["Ca", 0.3773, 0.3688, 0.504], ["Ca", 0.7168, 0.2833, 0.4708], ["O", 0.576, 0.8604, 0.6262], ["Ca", 0.3031, 0.058, 0.5147], ["Ca", 0.515, 0.2458, 0.8818], ["Ca", 0.5026, 0.2135, 0.5693], ["O", 0.7532, 0.6707, 0.4056], ["O", 0.699, 0.6408, 0.8375], ["O", 0.7097, 0.1848, 0.5918], ["Ca", 0.1246, 0.7749, 0.7124], ["O", 0.6968, 0.2728, 0.4082], ["O", 0.0598, 0.507, 0.4045], ["Ca", 0.3094, 0.9384, 0.7583], ["La", 0.9692, 0.738, 0.884], ["Ca", 0.6297, 0.0507, 0.6375], ["Ca", 0.6999, 0.7571, 0.5912], ["Ca", 0.0947, 0.2527, 0.8628], ["Ca", 0.3835, 0.6401, 0.7624], ["Ca", 0.5875, 0.6197, 0.4397], ["O", 0.1287, 0.0066, 0.731], ["O", 0.0279, 0.0371, 0.4098], ["O", 0.5196, 0.0468, 0.4054], ["O", 0.7453, 0.0799, 0.4844], ["Ca", 0.6838, 0.5936, 0.9045], ["O", 0.2267, 0.7415, 0.4081], ["La", 0.8056, 0.3111, 0.9087], ["O", 0.0055, 0.8756, 0.8376], ["O", 0.7027, 0.2269, 0.7557], ["O", 0.8925, 0.5444, 0.896], ["O", 0.9852, 0.3029, 0.9615], ["Ca", 0.8687, 0.5029, 0.4371], ["O", 0.8785, 0.868, 0.3823], ["O", 0.844, 0.9041, 0.5817], ["Ca", 0.9418, 0.0719, 0.4729], ["O", 0.2695, 0.1785, 0.3977], ["O", 0.9057, 0.4775, 0.7719], ["Ca", 0.0658, 0.9457, 0.5682], ["O", 0.9881, 0.7747, 0.9556], ["O", 0.1274, 0.2301, 0.802], ["O", 0.4666, 0.2488, 0.9533], ["O", 0.774, 0.4726, 0.9576], ["La", 0.9205, 0.4802, 0.708], ["O", 0.8408, 0.0596, 0.6662], ["O", 0.1955, 0.741, 0.892], ["O", 0.4296, 0.5972, 0.4817], ["O", 0.5615, 0.5352, 0.772], ["Ca", 0.0307, 0.4944, 0.9398], ["O", 0.8825, 0.384, 0.38], ["Ca", 0.5898, 0.5602, 0.5209], ["Ca", 0.4727, 0.5667, 0.5966], ["O", 0.8071, 0.9769, 0.9682], ["O", 0.9109, 0.7963, 0.7312], ["Ca", 0.2469, 0.9808, 0.4285], ["O", 0.5076, 0.4167, 0.5541], ["O", 0.2755, 0.2353, 0.5495], ["O", 0.1021, 0.5648, 0.7041], ["O", 0.4719, 0.5139, 0.4045], ["O", 0.284, 0.4818, 0.9624], ["La", 0.252, 0.9798, 0.8866], ["Ca", 0.2447, 0.187, 0.6138], ["Ca", 0.2657, 0.2894, 0.9367], ["O", 0.2102, 0.3989, 0.4686], ["O", 0.7749, 0.8599, 0.8913], ["O", 0.6895, 0.1293, 0.8941], ["Ca", 0.9933, 0.9128, 0.7733], ["O", 0.9333, 0.2975, 0.466], ["O", 0.0894, 0.063, 0.6203], ["Ca", 0.7877, 0.8703, 0.6916], ["Ca", 0.0906, 0.2565, 0.518], ["Ca", 0.2802, 0.4608, 0.6881], ["O", 0.0354, 0.0667, 0.8952], ["O", 0.1527, 0.4038, 0.8995], ["O", 0.3726, 0.925, 0.4726]]}, "structure_after_r2scan": {"lattice_angstrom": [[10.88, 0.0, 0.0], [0.0, 10.88, 0.0], [0.0, 0.0, 37.264]], "sites_fractional": [["Si", 0.9722, 0.9816, 0.3713], ["Si", 0.2777, 0.2429, 0.3573], ["Si", 0.9959, 0.4743, 0.3646], ["Si", 0.2642, 0.7772, 0.3673], ["Si", 0.4844, 0.9809, 0.3672], ["Si", 0.7615, 0.2865, 0.3687], ["Si", 0.4626, 0.4817, 0.3615], ["Si", 0.7841, 0.7532, 0.37], ["Si", 0.124, 0.3589, 0.3275], ["Si", 0.3919, 0.1117, 0.3233], ["Si", 0.119, 0.8825, 0.3316], ["Si", 0.3634, 0.6318, 0.3285], ["Si", 0.6254, 0.386, 0.329], ["Si", 0.8639, 0.1258, 0.3344], ["Si", 0.6301, 0.8627, 0.3344], ["Si", 0.8885, 0.6237, 0.3296], ["Si", 0.9909, 0.2403, 0.2928], ["Si", 0.2467, 0.9969, 0.2916], ["Si", 0.0051, 0.7531, 0.2925], ["Si", 0.245, 0.4977, 0.2922], ["Si", 0.5075, 0.2542, 0.291], ["Si", 0.7455, 0.9974, 0.295], ["Si", 0.5018, 0.75, 0.2935], ["Si", 0.7543, 0.5058, 0.2923], ["Si", 0.125, 0.125, 0.2555], ["Si", 0.375, 0.375, 0.2555], ["Si", 0.125, 0.625, 0.2555], ["Si", 0.375, 0.875, 0.2555], ["Si", 0.625, 0.125, 0.2555], ["Si", 0.875, 0.375, 0.2555], ["Si", 0.625, 0.625, 0.2555], ["Si", 0.875, 0.875, 0.2555], ["Si", 0.0, 0.0, 0.219], ["Si", 0.25, 0.25, 0.219], ["Si", 0.0, 0.5, 0.219], ["Si", 0.25, 0.75, 0.219], ["Si", 0.5, 0.0, 0.219], ["Si", 0.75, 0.25, 0.219], ["Si", 0.5, 0.5, 0.219], ["Si", 0.75, 0.75, 0.219], ["Si", 0.125, 0.375, 0.1825], ["Si", 0.375, 0.125, 0.1825], ["Si", 0.125, 0.875, 0.1825], ["Si", 0.375, 0.625, 0.1825], ["Si", 0.625, 0.375, 0.1825], ["Si", 0.875, 0.125, 0.1825], ["Si", 0.625, 0.875, 0.1825], ["Si", 0.875, 0.625, 0.1825], ["Si", 0.0, 0.25, 0.146], ["Si", 0.25, 0.0, 0.146], ["Si", 0.0, 0.75, 0.146], ["Si", 0.25, 0.5, 0.146], ["Si", 0.5, 0.25, 0.146], ["Si", 0.75, 0.0, 0.146], ["Si", 0.5, 0.75, 0.146], ["Si", 0.75, 0.5, 0.146], ["Si", 0.125, 0.125, 0.1095], ["Si", 0.375, 0.375, 0.1095], ["Si", 0.125, 0.625, 0.1095], ["Si", 0.375, 0.875, 0.1095], ["Si", 0.625, 0.125, 0.1095], ["Si", 0.875, 0.375, 0.1095], ["Si", 0.625, 0.625, 0.1095], ["Si", 0.875, 0.875, 0.1095], ["Si", 0.9975, 0.0004, 0.0729], ["Si", 0.2541, 0.247, 0.0714], ["Si", 0.0001, 0.499, 0.0717], ["Si", 0.2484, 0.7551, 0.0726], ["Si", 0.498, 0.999, 0.0724], ["Si", 0.7449, 0.2574, 0.0724], ["Si", 0.4974, 0.4992, 0.0718], ["Si", 0.7572, 0.7468, 0.0731], ["Si", 0.1325, 0.3778, 0.0351], ["Si", 0.3738, 0.1177, 0.0325], ["Si", 0.1183, 0.8752, 0.0347], ["Si", 0.3792, 0.6369, 0.0362], ["Si", 0.6137, 0.3706, 0.0327], ["Si", 0.8793, 0.1372, 0.038], ["Si", 0.6379, 0.8804, 0.0391], ["Si", 0.8738, 0.6206, 0.0333], ["Si", 0.0189, 0.2387, 0.9992], ["Si", 0.223, 0.0138, 0.9964], ["Si", 0.0172, 0.7297, 0.9964], ["Si", 0.2398, 0.5278, 0.0003], ["Si", 0.513, 0.2196, 0.9935], ["Si", 0.7397, 0.0289, 0.0032], ["Si", 0.5375, 0.7402, 0.0026], ["Si", 0.7226, 0.5141, 0.998], ["O", 0.2652, 0.4418, 0.7431], ["O", 0.496, 0.2413, 0.4712], ["La", 0.8776, 0.2507, 0.7811], ["O", 0.5117, 0.7207, 0.5556], ["O", 0.4166, 0.1029, 0.6218], ["O", 0.3659, 0.8889, 0.3758], ["Ca", 0.482, 0.2498, 0.4129], ["Ca", 0.7508, 0.2294, 0.6983], ["Ca", 0.4306, 0.9171, 0.5826], ["O", 0.6257, 0.6276, 0.9868], ["O", 0.2714, 0.9616, 0.8225], ["O", 0.656, 0.6689, 0.7009], ["O", 0.146, 0.12, 0.4731], ["Ca", 0.366, 0.7709, 0.5115], ["La", 0.8434, 0.0213, 0.8532], ["O", 0.618, 0.3973, 0.885], ["La", 0.0973, 0.2785, 0.4299], ["Ca", 0.1657, 0.2555, 0.7391], ["O", 0.6269, 0.1179, 0.9869], ["Ca", 0.2244, 0.5551, 0.8709], ["O", 0.3491, 0.146, 0.7511], ["O", 0.5779, 0.9758, 0.701], ["Ca", 0.164, 0.7704, 0.8249], ["O", 0.2485, 0.8914, 0.5509], ["O", 0.2354, 0.9532, 0.9566], ["Ca", 0.624, 0.0202, 0.7617], ["O", 0.1397, 0.7177, 0.7696], ["O", 0.8707, 0.2843, 0.8514], ["Ca", 0.9949, 0.9891, 0.949], ["O", 0.323, 0.7858, 0.7182], ["Ca", 0.2929, 0.178, 0.8129], ["O", 0.4347, 0.9069, 0.8944], ["O", 0.0468, 0.5888, 0.8402], ["La", 0.499, 0.7824, 0.8425], ["La", 0.4802, 0.7744, 0.6806], ["O", 0.7853, 0.4068, 0.6681], ["Ca", 0.67, 0.6709, 0.7704], ["O", 0.213, 0.2448, 0.6747], ["Ca", 0.7404, 0.0454, 0.5421], ["O", 0.1215, 0.1292, 0.9863], ["La", 0.6164, 0.9562, 0.9263], ["O", 0.4593, 0.2937, 0.8202], ["Ca", 0.2754, 0.5612, 0.435], ["O", 0.8203, 0.0313, 0.7908], ["Ca", 0.0324, 0.0973, 0.6839], ["O", 0.552, 0.8404, 0.785], ["Ca", 0.8724, 0.0683, 0.6108], ["O", 0.1229, 0.6205, 0.987], ["O", 0.9589, 0.0931, 0.5356], ["Ca", 0.758, 0.3816, 0.6106], ["Ca", 0.8429, 0.505, 0.8369], ["O", 0.7053, 0.5036, 0.4733], ["O", 0.5116, 0.038, 0.5388], ["O", 0.37, 0.3607, 0.3666], ["O", 0.6561, 0.5513, 0.6089], ["O", 0.9547, 0.2471, 0.7238], ["Ca", 0.541, 0.0357, 0.4721], ["O", 0.4053, 0.5741, 0.6546], ["La", 0.4911, 0.3287, 0.7554], ["Ca", 0.3947, 0.1501, 0.6865], ["Ca", 0.5917, 0.4908, 0.6714], ["O", 0.2819, 0.196, 0.8798], ["Ca", 0.0913, 0.5123, 0.7846], ["O", 0.4983, 0.813, 0.9664], ["O", 0.5368, 0.2957, 0.6909], ["O", 0.4469, 0.6297, 0.8948], ["Ca", 0.5121, 0.4914, 0.8336], ["O", 0.3424, 0.6384, 0.824], ["La", 0.3316, 0.7275, 0.9351], ["Ca", 0.3665, 0.3631, 0.5035], ["Ca", 0.7112, 0.2811, 0.4692], ["O", 0.5708, 0.8606, 0.6273], ["Ca", 0.2942, 0.0547, 0.5153], ["Ca", 0.4962, 0.232, 0.8775], ["Ca", 0.4937, 0.2134, 0.5712], ["O", 0.7502, 0.674, 0.4057], ["O", 0.6655, 0.6325, 0.8338], ["O", 0.7009, 0.1858, 0.5947], ["Ca", 0.1122, 0.7645, 0.7125], ["O", 0.694, 0.2701, 0.407], ["O", 0.0548, 0.5042, 0.4039], ["Ca", 0.2863, 0.9427, 0.7576], ["La", 0.9479, 0.7345, 0.8855], ["Ca", 0.6095, 0.0543, 0.6423], ["Ca", 0.6883, 0.7526, 0.5915], ["Ca", 0.0743, 0.2705, 0.865], ["Ca", 0.3452, 0.6297, 0.7621], ["Ca", 0.583, 0.6234, 0.4397], ["O", 0.1018, 0.9771, 0.7299], ["O", 0.0249, 0.0357, 0.4089], ["O", 0.5164, 0.0452, 0.405], ["O", 0.7367, 0.0775, 0.4838], ["Ca", 0.6486, 0.5797, 0.9109], ["O", 0.2228, 0.7399, 0.4072], ["La", 0.7796, 0.3003, 0.9086], ["O", 0.9745, 0.8616, 0.8355], ["O", 0.6813, 0.2251, 0.7556], ["O", 0.8566, 0.5476, 0.8972], ["O", 0.9651, 0.2868, 0.9615], ["Ca", 0.8613, 0.5044, 0.4353], ["O", 0.8756, 0.8686, 0.3812], ["O", 0.834, 0.8961, 0.5794], ["Ca", 0.933, 0.0683, 0.4714], ["O", 0.2647, 0.1801, 0.397], ["O", 0.8831, 0.4807, 0.774], ["Ca", 0.0521, 0.941, 0.5673], ["O", 0.9793, 0.7733, 0.9563], ["O", 0.1088, 0.2798, 0.8015], ["O", 0.4575, 0.246, 0.9543], ["O", 0.7659, 0.4623, 0.9595], ["La", 0.8831, 0.541, 0.7107], ["O", 0.8201, 0.053, 0.6679], ["O", 0.179, 0.7568, 0.891], ["O", 0.4244, 0.5969, 0.4809], ["O", 0.5278, 0.5276, 0.7705], ["Ca", 0.9857, 0.49, 0.9439], ["O", 0.8778, 0.3836, 0.3786], ["Ca", 0.5813, 0.5545, 0.5208], ["Ca", 0.4592, 0.562, 0.5951], ["O", 0.8, 0.9788, 0.9665], ["O", 0.8889, 0.7653, 0.7278], ["Ca", 0.2408, 0.9805, 0.428], ["O", 0.4868, 0.4139, 0.5525], ["O", 0.2596, 0.2308, 0.5494], ["O", 0.0688, 0.5741, 0.6902], ["O", 0.4721, 0.515, 0.4039], ["O", 0.301, 0.4939, 0.9624], ["La", 0.2332, 0.9881, 0.8844], ["Ca", 0.2253, 0.1787, 0.6129], ["Ca", 0.2612, 0.3055, 0.9372], ["O", 0.203, 0.4, 0.4679], ["O", 0.7517, 0.8578, 0.889], ["O", 0.6719, 0.1237, 0.8915], ["Ca", 0.9641, 0.8887, 0.7718], ["O", 0.9263, 0.2924, 0.466], ["O", 0.0702, 0.054, 0.6202], ["Ca", 0.7636, 0.8632, 0.6913], ["Ca", 0.0778, 0.2502, 0.517], ["Ca", 0.2431, 0.4662, 0.6827], ["O", 0.0167, 0.0638, 0.8931], ["O", 0.1266, 0.4159, 0.9053], ["O", 0.3644, 0.9242, 0.4726]]}, "definitions": "The barrier for holes is the channel's valence edge less the insulator's, and that for electrons is the insulator's conduction edge less the channel's. By our own rule, the glass's valence edge passes over one filled level for every 20 anions, which in oxides usually puts it 0.2 to 0.7 eV under the highest, and with nitrogen can put it further. Its conduction edge passes over up to as many empty levels that are spread over fewer than ten atoms.", "run_times": ["r²SCAN and HSE06 on the channel's crystal in our DFT code (8 atoms): 26 s on 16 vCPUs (Intel Xeon).", "melt, quench and vibrations of the glass with PET-MAD, 6 runs (105 atoms): 1,251 to 3,013 s each on 4 vCPUs (AMD EPYC, Intel Xeon).", "r²SCAN relaxation of the glass in our DFT code, 6 runs (105 atoms): 116 to 1,186 s each on 16 vCPUs (AMD EPYC, Intel Xeon).", "levels of the glass in our DFT code, once with HSE06 and twice with dielectric-dependent PBE0, 6 runs (105 atoms): 296 to 961 s each on 16 vCPUs (AMD EPYC, Intel Xeon).", "melt and quench of the insulator on the channel with PET-MAD, 10 runs (230 atoms): 523 to 1,324 s each on 16 vCPUs (AMD EPYC, Intel Xeon).", "r²SCAN relaxation of the stack in our DFT code, 10 runs (230 atoms): 202 to 426 s each on 16 vCPUs (AMD EPYC, Intel Xeon)."]}